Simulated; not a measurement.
{"formula": "RhIr4Al5", "space_group": "P4/mmm", "property": "optical response and colour of a metal", "method": {"name": "r²SCAN", "program": "dft", "known_error": "In our tests on 21 metals, its reflectance near 633 nm missed the measured one by 4 percentage points in the median, but by 19 to 28 in copper, TiN and AuAl₂, and in an earlier test by 38 in VN."}, "notes": ["The spectrum is that of independent particles, without local fields or spin–orbit coupling. The free electrons' damping isn't calculated, but taken as 0.1 eV. The transitions between bands are smeared by 0.1 eV, and their lifetimes, which would smooth peaks and dips, are left out.", "A reflectance is a flat surface's at normal incidence, and the colour is that of its mirror reflection in daylight. They and ε are means over polarisations. The film is free-standing and has that mean ε, and the sunlight is AM1.5G. The sphere is far smaller than the wavelength, and a value for a range is a mean over photon energy.", "The lowest plasmon is taken as the first energy at which ε₁ rises through zero with an ε₂ under 2, or under 5 if that zero is sharp. The strongest peak of energy loss can lie far higher. Over 8 eV ε₁ often grazes zero, so the plasmon can be many eV wide, and another zero could have counted. Its energy hasn't been tested against measurement."], "values": {"unscreened_plasma_energy_of_free_electrons_eV": 4.15, "least_unscreened_plasma_energy_over_polarisations_eV": 3.98, "polarisation_of_plasmon_and_onset": "none, as they are those of the mean ε", "lowest_plasmon_eV": 21.39, "interband_onset_eV": null, "reflectance_percent": {"450 nm": 39, "550 nm": 43, "633 nm": 47, "650 nm": 48}, "permittivity_at_633_nm": {"ε1": 1.7, "ε2": 15}, "interband_ε2": {"0.5 eV": 22, "0.75 eV": 27, "1 eV": 27, "1.25 eV": 23, "1.5 eV": 20, "2 eV": 14, "3 eV": 12, "5 eV": 7.6}, "colour_CIELAB": {"L*": 72, "a*": 1, "b*": 5, "C*": 5}, "sunlight_absorbed_by_an_opaque_piece_percent": 49, "daylight_through_a_10_nm_film_percent": 33, "width_of_hyperbolic_range_eV": 0.0, "absorption_of_a_small_sphere_in_water_um2_per_um3": {"400 to 700 nm": 16, "700 to 1350 nm": 6.5}, "mean_interband_ε2_from_800_to_2500_nm": 24}, "structure": {"cell": {"a": 2.988, "c": 14.959}, "sites": [["Rh", "1a", 0, 0, 0], ["Ir", "2g", 0, 0, 0.1993], ["Ir", "2g", 0, 0, 0.3998], ["Al", "1d", 0.5, 0.5, 0.5], ["Al", "2h", 0.5, 0.5, 0.098], ["Al", "2h", 0.5, 0.5, 0.2991]], "relaxed_in": "r²SCAN", "starting_structure": "a calculated one from the Open Quantum Materials Database"}, "ground_state": {"method": "r²SCAN", "program": "dft", "energy_above_hull_meV_per_atom": 0, "magnetic_order": "none"}, "notes_on_the_results": {"notes": ["The free electrons' plasma energy is 4.15 eV (4.2 across c and 4.0 along c). The mean ε₁ first rises through zero at 1.41 eV, but with an ε₂ of 21 that is too damped to count as a plasmon. The lowest zero that is sharp, or has little loss, is the plasmon at 21.39 eV.", "Up to 8 eV, the mean ε₂ of the transitions between bands has local peaks of 28 at 0.9 eV and 10 at 7.4 eV. It is already over 1 at 0.3 eV, the lowest energy that is looked at, so no onset is given. A clear window, in which it stays under 1 just above the plasmon, is looked for only where the plasmon lies under 5 eV.", "The absorption of a small sphere of it in water has no strong, clear peak between 0.5 and 5 eV, but rises to 55 μm² per μm³ by 5 eV. The sphere's plasmon needs ε₁ near −3.5 and a small ε₂."]}, "run_times": {"this_property": ["r²SCAN single point with independent-particle optics (10 atoms, 400 k-points, 120 bands, k·p interpolation between the k-points): 2.9 min on 4 vCPUs (AMD EPYC)."]}}